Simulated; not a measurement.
{"material": "amorphous Si₅₈Mg₄₂ oxynitride with 26% N", "nominal_atomic_percent": {"Mg": 17.51, "N": 15.16, "O": 43.14, "Si": 24.18}, "how_its_cells_were_made": "The learned potential PET-MAD-S 1.6 cooled 6 melts of about 101 atoms (starting temperature 3800 to 4100 K) at 83 to 90 K/ps, with its pressure corrected to DFT's, to 45% of their starting temperature, and then to 300 K in a few ps. VASP, in r²SCAN+rVV10 without spin, then relaxed each glass's atoms and volume at 0 K. Springs kept the hot anions from pairing. So fast a quench leaves more disorder than a real glass has, and the composition may really crystallise or unmix.", "cell": "Number 6 of 6. One cell's values scatter about the glass's.", "atoms_in_the_cell": {"Mg": 18, "N": 16, "O": 44, "Si": 25}, "structure": {"method": "A learned potential's quench, last relaxed in r²SCAN+rVV10 by our DFT code.", "cubic_cell_side_angstrom": 10.824, "positions_angstrom": {"Mg": [[1.46, 6.77, 9.35], [4.27, 10.36, 5.23], [6.77, 5.2, 10.21], [5.25, 2.44, 0.74], [10.08, 7.58, 2.76], [6.38, 8.36, 7.14], [1.96, 2.85, 0.98], [10.25, 4.87, 0.19], [3.59, 5.96, 2.74], [10.76, 0.48, 10.09], [2.26, 2.16, 5.0], [8.89, 8.03, 5.77], [5.34, 2.28, 6.24], [0.34, 8.91, 7.51], [7.43, 3.07, 3.94], [3.53, 7.34, 5.82], [5.85, 9.84, 10.6], [9.53, 10.76, 1.7]], "N": [[1.0, 8.53, 2.95], [6.65, 7.72, 3.16], [4.4, 8.07, 7.64], [8.01, 9.56, 4.75], [4.76, 6.02, 4.51], [0.17, 4.73, 6.14], [10.59, 6.92, 7.27], [1.83, 7.8, 0.39], [4.47, 7.19, 1.45], [7.11, 6.78, 5.92], [8.43, 0.52, 6.78], [3.6, 6.28, 9.76], [6.17, 6.02, 8.44], [0.44, 4.74, 9.03], [8.56, 4.8, 7.68], [6.57, 1.32, 4.81]], "O": [[3.03, 8.98, 4.88], [0.14, 3.46, 1.26], [2.03, 2.41, 7.78], [0.12, 1.99, 5.82], [7.36, 5.23, 3.72], [8.52, 3.69, 2.29], [4.7, 2.06, 8.03], [4.41, 0.44, 3.39], [3.18, 10.71, 8.4], [10.75, 3.72, 3.71], [3.83, 3.47, 5.27], [7.39, 2.39, 9.05], [6.1, 2.38, 2.51], [10.16, 10.26, 8.55], [6.72, 10.5, 2.55], [9.73, 2.5, 8.08], [3.36, 0.99, 6.08], [4.07, 8.96, 10.1], [0.34, 10.14, 0.78], [9.93, 6.82, 4.58], [1.93, 8.44, 8.44], [3.85, 5.59, 7.01], [2.99, 4.71, 1.35], [8.84, 2.98, 5.53], [0.42, 9.18, 5.62], [8.94, 0.98, 0.01], [1.68, 6.91, 5.1], [9.65, 1.47, 2.83], [5.92, 10.11, 6.33], [8.86, 9.02, 2.25], [3.54, 1.69, 1.13], [0.94, 2.08, 10.09], [7.45, 10.51, 9.16], [9.47, 6.01, 1.74], [6.72, 8.3, 0.41], [2.79, 10.08, 1.73], [6.91, 5.82, 1.27], [6.18, 0.91, 0.05], [5.19, 4.19, 10.73], [2.76, 3.73, 9.9], [8.58, 4.27, 10.23], [2.01, 1.53, 3.18], [6.09, 4.29, 6.27], [8.27, 8.72, 7.53]], "Si": [[6.44, 6.52, 4.38], [10.3, 5.28, 7.67], [8.13, 5.28, 2.25], [3.7, 4.78, 10.69], [5.98, 0.96, 3.25], [1.46, 9.13, 1.44], [6.13, 7.36, 1.53], [3.49, 7.62, 0.17], [7.57, 9.21, 3.2], [3.38, 9.11, 8.57], [0.22, 6.4, 5.67], [10.03, 2.94, 2.43], [7.54, 1.09, 10.06], [4.57, 4.81, 5.71], [9.46, 1.8, 6.61], [3.33, 1.36, 7.68], [8.57, 3.48, 8.81], [10.41, 3.48, 5.23], [7.26, 10.77, 5.6], [1.47, 8.62, 4.53], [7.07, 5.51, 7.09], [1.43, 3.23, 9.08], [8.63, 10.18, 8.06], [4.56, 6.47, 8.3], [3.11, 0.71, 2.34]]}}, "density": {"method": "The volume that VASP's r²SCAN+rVV10 gave after the learned potential's quench.", "known_error": "It was 4% from the measured density (root mean square) in 45 oxide glasses and dense films.", "g_per_cm3": 2.71}, "thermal_conductivity": {"method": "Calculated by the harmonic theory of Allen and Feldman, in r²SCAN+rVV10 without spin, by our plane-wave PAW DFT code. That relaxed the cell's atoms again at its volume, to 0.003 eV/Å, and found its force constants by perturbation theory, at 500 eV and Γ. They were interpolated to 4×4×4 wavevectors, with the long-ranged forces of the Born charges. A mode's diffusivity sums its couplings to the others by the heat flux, and we gave that sum's delta function a Gaussian's standard deviation of 1.5 meV, which is four spacings of the lower half of the modes. The modes have Bose–Einstein statistics, and the structure is frozen at every temperature. Anharmonicity, the long free paths of sound waves, any electrons' heat and a film's interfaces are left out.", "known_error": "It usually reads low, and it failed its check on films. For about 55 bulk oxide glasses at room temperature, it gave a median 0.8 of the measured value, and 0.65 to 1.1 for eight in ten. About a quarter of those were measured as diffusivities, which we multiplied by our own heat capacities. For 19 oxide and nitride films the median was 0.8 too, but that range was 0.5 to 1.6, and it predicted the changes between one laboratory's films no better than assuming none. In–Zn and In–Ga–Zn oxides read 0.45 to 0.75, and no oxide of Hf or Zr could be checked. Other temperatures are nearly unchecked, and the cold values can be much lower still, as Si₃N₄'s was at 100 K.", "at_300_k_w_per_m_k": 1.04, "along_x_y_and_z_at_300_k_w_per_m_k": [0.973, 1.1, 1.04], "by_temperature_w_per_m_k": {"100 K": 0.464, "150 K": 0.685, "200 K": 0.842, "250 K": 0.955, "300 K": 1.04, "400 K": 1.15, "500 K": 1.21, "600 K": 1.25}}, "dielectric_response": {"method": "Perturbation theory in r²SCAN+rVV10 by our DFT code, on a shifted 2×2×2 mesh, with the ions' part from the harmonic modes at Γ. One soft mode can dominate that part in a cell.", "known_error": "These weren't themselves checked against measurements. In 356 oxide cells both constants were a median 2% above those of a method in VASP, whose static constant erred by about 25% against measured oxides. That one was 1.6 to 1.8 times too high for five of nine films with much La or Zr, and only 0.4 to 0.6 of the four highest measured constants, those of Nb₂O₅, SrTa₂O₆, LaLuO₃ and a bismuth borate.", "electronic_dielectric_constant": 2.83, "static_dielectric_constant": 7.55, "mean_born_charges_e": {"Mg": 2.02, "N": -2.13, "O": -1.76, "Si": 3.01}}, "run_times": ["r²SCAN+rVV10 relaxation, perturbation theory with a field and Allen–Feldman sums in our DFT code (103 atoms): 446 s on 16 vCPUs (AMD EPYC)."]}